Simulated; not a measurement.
{"formula": "LaNbRh2Bi2", "space_group": "Pmn2_1", "property": "spin–orbit splittings at the band edges", "method": {"name": "r²SCAN with spin–orbit coupling", "program": "dft", "known_error": "In our tests on 11 semiconductors with no atom heavier than tellurium, r²SCAN's split-off energies were typically 5% under the measured ones (in Carrier and Wei, arXiv:cond-mat/0403409), while its gaps are usually too narrow, and its spin splittings have had only one test against measurement (Sakano et al., arXiv:1205.3005)."}, "notes": ["The bands, and so the gap, were made self-consistent with spin–orbit coupling, with no atom moved.", "Coordinates of k are in the reciprocal axes of the conventional cell."], "caution": "Some of these results are doubtful; see the notes after them.", "values": {"r²SCAN_gap_without_the_coupling_eV": 0.74, "r²SCAN_gap_with_the_coupling_eV": 0.69, "valence_top_at": "near k = (0.02, 0, 0)", "conduction_bottom_at": "near k = (0, 0.02, 0.46)", "valence_spin_splitting_meV": 31, "valence_spin_splitting_coefficient_α_eV_Å": 0.54, "conduction_spin_splitting_meV": 12}, "structure": {"cell": {"a": 4.607, "b": 9.353, "c": 6.61}, "sites": [["La", "2a", 0, 0.1225, 0], ["Nb", "2a", 0, 0.6157, 0.0229], ["Rh", "2a", 0, 0.3969, 0.2805], ["Rh", "2a", 0, 0.8326, 0.2287], ["Bi", "2a", 0, 0.1408, 0.4958], ["Bi", "2a", 0, 0.6195, 0.5364]], "relaxed_in": "r²SCAN", "starting_structure": "a calculated one from the Open Quantum Materials Database"}, "ground_state": {"method": "r²SCAN", "program": "dft", "energy_above_hull_meV_per_atom": 67, "magnetic_order": "none"}, "notes_on_the_results": {"notes": ["Without the coupling, the valence edge at Γ has three levels within 120 meV. With it, the second pair of levels there lies 98 meV lower than the first, and the third 185 meV lower. The closest fit to one threefold level has a split-off energy of 109 meV. That doesn't count as a value, since without the coupling another level lies only 105 meV beyond them, and may be among those pairs.", "Without the coupling, the conduction edge isn't a threefold level that lies clear of the other bands, so it gets no split-off energy.", "Spins at the valence edge: the band's two branches lie 31 meV apart. The edge lies 0.028 Å⁻¹ from Γ, where time reversal makes them meet, and 8.5 meV higher than the band there. Near Γ they part by 2αk, with a linear coefficient α of 0.54 eV Å along [1 0 0], 0.21 along [0 1 0], and next to nothing at right angles to both. The spins keep mostly to one axis, along [0 1 0]. Their component along it makes up 91% of their squared length, with each direction of k weighted by its splitting squared. But the spin–orbit field that splits the branches keeps less to one axis than the spins do, since they follow it more fully along some axes than along others. The field's share, which is the largest α² over the sum of α² along α's three principal axes, is 86%, and counts as the overall share. Rashba's pattern makes up 21% of the spins' squared length, with the same weights.", "Spins at the conduction edge: the band's two branches lie 12 meV apart. The edge lies 0.042 Å⁻¹ from the zone-boundary point k = (0, 0, 0.5), where time reversal makes them meet, and 7.5 meV lower than the band there. At that point the level is fourfold, or nearly, so no one linear coefficient describes it. In the directions that were tried, a step of 0.004 Å⁻¹ parts the two levels nearest the gap as an α of up to 0.16 eV Å would, which doesn't count.", "The remaining notes are on the crystal's structure and ground state.", "Spin–orbit coupling narrows the gap in r²SCAN little, if at all. In our tests on such compounds of Pb, Bi or Po, that gap was typically 20 to 30% narrower than HSE06's, which may itself be too wide."]}, "run_times": {"this_property": ["r²SCAN+SOC single point with band energies (12 atoms, 48 k-points, with a search for the band edges over many further k-points): 61 s on 16 vCPUs (AMD EPYC)."]}}